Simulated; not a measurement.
{"formula": "Li", "space_group": "Im-3m", "property": "relaxed structure and ground state", "method": {"name": "AM05", "program": "VASP 6.6.1", "in_general": "The crystal is relaxed with density functional theory in VASP, a plane-wave PAW code, using AM05, a GGA functional, with spin. DFT starts from a learned potential's guess (PET-MAD or PET-OMat) where that lies near the starting structure, and from the starting structure too where the guess goes far. A few collinear magnetic orders are tried wherever a moment survives, and the relaxation keeps the starting symmetry unless such an order lowers it. All this is at 0 K, for perfectly ordered crystals, without zero-point energy, spin–orbit coupling, a Hubbard U or long-range dispersion forces. VASP gives the energies, forces and stresses, and our own optimiser moves the atoms and the cell, with the stress corrected for the finite cutoff."}, "values": {"volume_Å3_per_atom": 20.59, "density_g_per_cm3": 0.56, "formation_energy_eV_per_atom": 0.0, "band_gap_eV": 0.0, "magnetic_order": "none"}, "structure": {"cell": {"a": 3.453}, "sites": [["Li", "2a", 0, 0, 0]], "relaxed_in": "AM05", "starting_structure": "a measured one from the Crystallography Open Database", "before_relaxation": {"space_group": "Im-3m", "cell": {"a": 3.509}, "sites": [["Li", "2a", 0, 0, 0]]}}, "measured": ["Measured at 293 K: a = 3.509 Å (Covington and Montgomery, The Journal of Chemical Physics, 1957; COD 9012448). The relaxed volume is 4.7% smaller."], "notes_on_the_results": {"notes": ["Relaxed Li: space group Im-3m, 1 atom in the primitive cell, 20.59 Å³ per atom, 0.56 g/cm³", "Neighbours: Li has 14 Li (8 at 2.99 and 6 at 3.45 Å).", "Formation energy: 0.000 eV per atom, from bcc Li (space group Im-3m).", "Magnetism: no moments survive from a start with parallel spins. The first, coarse run had moments, which died in the relaxation.", "Band gap (AM05): none, so it is a metal. The density of states at the Fermi level, averaged over about 0.1 eV, is 0.48 per eV per atom."]}, "run_times": {"this_calculation": ["VASP, AM05 single point (1 atom, 6×6×6 k-mesh, spin-polarised, light settings): 5 s on 16 vCPUs (AMD EPYC).", "The learned potential PET-OMat, finite-difference Hessian to precondition DFT's relaxation, 3 runs (1 atom): 7 to 9 s each on 4 vCPUs (AMD EPYC), summing to 24 s.", "VASP, AM05 relaxation, 3 runs (1 atom, 3 steps): from 17 s (18×18×18 k-mesh) to 27 s (13×13×13 k-mesh, spin-polarised) on 16 vCPUs (AMD EPYC), summing to 64 s.", "VASP, AM05 single point with band energies (1 atom, 13×13×13 k-mesh, bands at 198 k-points): 7 s on 16 vCPUs (AMD EPYC).", "Together these used 22 vCPU-minutes."]}}